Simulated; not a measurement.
{"property": "XPS core-level shifts at a defect", "host": "wurtzite AlN", "formula": "AlN", "space_group": "P6_3mc", "defect": "Mg on a site of Al next to S on a site of N", "symbol": "Mg_Al–S_N(0)", "charge": 0, "series": ["Core-level shifts of Mg in wurtzite AlN", "Core-level shifts of S in wurtzite AlN", "Core-level shifts of the host's atoms around a guest on a site of Al next to S on a site of N in wurtzite AlN"], "method": "Every value is calculated by DFT, and not measured, in the plane-wave PAW program VASP 6.6.1. The cell has 160 sites, on a lattice from r²SCAN in our DFT code, with one mean-value k-point, a cutoff of 410 eV and the PAW files Al_GW, Mg_GW, N and S_GW. The start is the lowest state of this charge in an earlier search of many sites, shapes and spins, in r²SCAN and HSE06. Its relaxation is in the meta-GGA r²SCAN, as a closed shell. That state's bonds, charges and core levels are used to choose at most three atoms, within 5.5 Å of the defect. On that structure, r²SCAN, the screened hybrid HSE06 and the GGA PBEsol give each one's binding energy as the difference of two total energies (ΔSCF), without and with a whole core hole. Its electron leaves the cell, the valence electrons relax, and the atoms and the other core electrons are held. The hole has no spin, and there is no spin–orbit coupling. Such an energy holds a constant of the PAW file, so only its shift is given, from a reference in the same supercell. Our own code aligns each cell with the perfect one by its far atoms' core levels, and takes out the potential of a charged defect's images, as Kumagai and Oba's point charges (Phys. Rev. B 89, 195205) in the crystal's calculated static permittivity. Bader charges are from critic2, with the smooth valence density summed in the whole density's basins, so they can differ from all-electron ones. The warm-ups start from neutral atoms' density, which in a charged cell draws a harmless warning from VASP's mixer (BRMIX).", "definitions": "A positive shift is to a higher binding energy. It's that between two peaks of one sample, with one Fermi level, in the limit of few defects. A defect that moves the Fermi level also moves all the peaks together, which isn't counted. A charged defect's own potential is counted, with no screening by free carriers or by a nearby defect of the other sign. The initial-state part is from the Kohn–Sham core level in the ground state, and the screening part is the rest, which is negative where the electrons screen the hole better than at the reference. The final state is the one that an SCF with a closed shell reached, and there are no satellites, widths or intensities. Few atoms lie beside a dilute defect, so a shift doesn't show that its peak could be seen. A small v is a vacancy.", "lab_check": "This method missed its lab check, whose mark was a mean miss of 25%. On 36 shifts of a host's atom with one or two known bonds changed, r²SCAN's mean miss was 0.63 eV, or 56% of the measured shifts' mean size (59% in HSE06 and 52% in PBEsol). Of the 34 that were measured at 0.3 eV or more, it gave 33 the right sign and 1 almost no shift, but it gave the smaller shift of Si–H in silicon the wrong sign. All are lines of O, C, Si, Ge or As, so no metal's line was checked, and none was measured at a lone defect in a bulk crystal. They are of the same bond at a surface, at an interface or in a film, where its strain, screening and charge differ. Our shift was too large in 13 of the 14 where our defect was charged (mostly O–H), and too small in 15 of the 22 where it was neutral. On 6 shifts between two forms of a guest, mostly in heavily doped or implanted samples, r²SCAN's mean miss was 2.55 eV (89%), with every sign right. Most of that miss is from two shifts in SiO₂ between forms of opposite charge, which it made about 2.5 times too large.", "known_error": "In our tests in r²SCAN, a cell about twice as large moved 35 shifts at 16 charged defects by a mean 0.02 eV (1.5% of their mean size) and at most 0.08, and 12 shifts at 6 neutral ones by a mean 0.04 eV (6%) and at most 0.15, at a deep defect in silicon. A cutoff of 600 eV with harder PAW files for the light elements moved 20 shifts by a mean 0.01 eV (0.7%). Like atoms' core levels in the perfect cells differ by up to 0.04 eV, and mostly by under 0.01, so a shift of under 0.1 eV means little. Searching 61 defects again, with three times the random moves, found a lower state at 7 of their 183 stable charges (4%).", "notes": ["In our test on one pair of gas molecules, the frozen core of this PAW file for Mg made the Mg 2p shift 13% larger than all-electron ΔSCF's in PySCF.", "In our tests on a few gas molecules, the frozen core of this PAW file for S made S 2p shifts about 6% larger than all-electron ΔSCF's in PySCF.", "In our tests on a few gas molecules, the frozen core of this PAW file for Al put two Al 2p shifts a mean 0.15 eV (12%) off all-electron ΔSCF's in PySCF."], "lines": [{"line": "Mg 2p", "atom": "Mg1", "which": "the defect's own Mg", "neighbours_in_r²SCAN": "4 N at 1.99 to 2.54 Å and 1 S at 2.34 Å", "Bader_charge_in_r²SCAN_e": 1.6, "against": "the line of Mg_Al(-1) in the same crystal", "shift_eV": {"r²SCAN": 0.6, "HSE06": 0.61, "PBEsol": 0.57}, "agreement_between_methods": "The three methods agree on the sign. They span 0.04 eV, or 7% of their mean size.", "parts_in_r²SCAN_eV": {"initial_state": 0.7, "screening": -0.1}, "alignment_and_images_included_in_r²SCAN_eV": 0.48, "reference_sites_in_r²SCAN": [{"neighbours": "4 N at 2.02 to 2.05 Å", "Bader_charge_e": 1.61}]}, {"line": "S 2p", "atom": "S2", "which": "the defect's own S", "neighbours_in_r²SCAN": "3 Al at 2.19 Å and 1 Mg at 2.34 Å", "Bader_charge_in_r²SCAN_e": -1.66, "against": "the line of S_N(+1) in the same crystal", "shift_eV": {"r²SCAN": -0.79, "HSE06": -0.79, "PBEsol": -0.76}, "agreement_between_methods": "The three methods agree on the sign. They span 0.03 eV, or 4% of their mean size.", "parts_in_r²SCAN_eV": {"initial_state": -0.82, "screening": 0.03}, "alignment_and_images_included_in_r²SCAN_eV": -0.43, "reference_sites_in_r²SCAN": [{"neighbours": "4 Al at 2.21 to 2.26 Å", "Bader_charge_e": -1.68}]}, {"line": "Al 2p", "atom": "Al8", "which": "the Al whose bonds the defect changes most, or one of several such, which is on or near a site of its own, 2.2 Å from the nearest part of the defect", "neighbours_in_r²SCAN": "3 N at 1.85 to 1.87 Å and 1 S at 2.19 Å", "Bader_charge_in_r²SCAN_e": 2.37, "against": "the line of Al in the perfect crystal", "shift_eV": {"r²SCAN": 0.2, "HSE06": 0.21, "PBEsol": 0.18}, "agreement_between_methods": "The three methods agree on the sign. They span 0.03 eV, or 15% of their mean size.", "parts_in_r²SCAN_eV": {"initial_state": 0.29, "screening": -0.09}, "alignment_and_images_included_in_r²SCAN_eV": 0.05, "reference_sites_in_r²SCAN": [{"neighbours": "4 N at 1.89 to 1.90 Å", "Bader_charge_e": 2.4}]}], "structure_in_r²SCAN": {"shape": "One Mg lies 0.48 Å from a 4-fold site of Al, with 4 N at 1.99 to 2.54 Å and 1 S at 2.34 Å. One S lies on a 4-fold site of N, with 3 Al at 2.19 Å and 1 Mg at 2.34 Å. Those two atoms are 2.34 Å apart.", "largest_force_eV_per_Å": 0.02, "triplet_above_the_closed_shell_at_this_structure_and_k_point_eV": 5.56, "nearest_and_most_shifted_atoms": {"columns": "atom, x, y and z (Å from the defect's middle), Bader charge (e), and initial-state shift (eV; Al 2p, Mg 2p, N 1s and S 2p) from its own site in the perfect crystal, or for one of the defect's own atoms from its reference", "rows": ["Mg1 0.000 0.000 -1.168 +1.60 +0.70", "S2 0.000 0.001 1.168 -1.66 -0.82", "N3 1.709 -0.994 -1.368 -2.36 -0.83", "N4 -1.711 -0.992 -1.368 -2.36 -0.83", "N5 -0.001 1.980 -1.367 -2.36 -0.81", "Al6 1.783 -1.037 1.892 +2.38 +0.29", "Al7 -1.784 -1.036 1.892 +2.38 +0.29", "Al8 -0.001 2.066 1.893 +2.37 +0.29", "N9 0.000 -0.001 -3.704 -2.42 +0.28", "Al10 0.000 1.864 -3.214 +2.40 -0.19", "Al11 -1.612 -0.935 -3.215 +2.40 -0.21", "Al12 1.612 -0.937 -3.215 +2.40 -0.21", "Al13 -0.001 -0.002 4.272 +2.40 +0.37", "Al14 3.120 -0.022 -0.705 +2.40 -0.23", "Al15 -3.121 -0.020 -0.705 +2.40 -0.23", "N16 3.160 -0.006 1.213 -2.40 +0.10"]}, "references": {"Mg_Al(-1)": "One Mg lies on a 4-fold site of Al, with 4 N at 2.02 to 2.05 Å.", "S_N(+1)": "One S lies on a 4-fold site of N, with 4 Al at 2.21 to 2.26 Å."}, "primitive_cell_Å": ["3.1071 0.0000 0.0000", "-1.5536 2.6908 0.0000", "0.0000 0.0000 4.9789"], "supercell_matrix": [[-4, 0, 0], [1, -2, 2], [2, 5, 0]], "nearest_image_Å": 12.4}, "run_times": ["r²SCAN relaxation in VASP, with core levels and a triplet's single point, 3 runs (160 atoms): 326 to 536 s each on 16 vCPUs (AMD EPYC, Intel Xeon).", "r²SCAN relaxation of the perfect cell in VASP, with core levels (160 atoms): 205 s on 16 vCPUs (AMD EPYC).", "r²SCAN single point in VASP, and its Bader charges in critic2, 4 runs (160 atoms): 134 to 282 s each on 16 vCPUs (AMD EPYC, Intel Xeon).", "r²SCAN single points without a core hole and with each, in VASP, from a semilocal warm-up, 5 runs (160 atoms): 252 to 1,933 s each on 16 vCPUs (AMD EPYC).", "HSE06 single point without a core hole, in VASP, from a semilocal warm-up, 4 runs (160 atoms): 453 to 794 s each on 16 vCPUs (AMD EPYC, Intel Xeon).", "HSE06 single point with a core hole, in VASP, from a semilocal warm-up, 7 runs (160 atoms): 383 to 628 s each on 16 vCPUs (AMD EPYC, Intel Xeon).", "PBEsol single points without a core hole and with each, in VASP, from a semilocal warm-up, 5 runs (160 atoms): 89 to 376 s each on 16 vCPUs (AMD EPYC, Intel Xeon).", "PBEsol single point without a core hole, in VASP, from a semilocal warm-up (160 atoms): 59 s on 16 vCPUs (Intel Xeon)."]}